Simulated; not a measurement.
{"formula": "C5H9N9O2S", "space_group": "P-1", "property": "Bader charges", "method": {"name": "r²SCAN+rVV10, with Bader's analysis of the density", "program": "our DFT code", "known_error": "In our tests on over 100 crystals, our DFT code's and VASP's mean charges of an element differed by 0.01 e in the median, and by about 0.3 e at most, in perchlorates, where our DFT code's match a calculation with all the electrons."}, "notes": ["Sites are numbered by element in the order of the structure's list, and are given only where an element's atoms differ by 0.05 e or more.", "A Bader charge is not an oxidation state: in a salt it's usually smaller, and in an alloy it also counts how the atoms share the space.", "Our own script averages the atoms' charges, and gives any maximum of the density on a bond between two like atoms of a non-metal or metalloid to those atoms.", "The remaining notes are on the crystal's structure and ground state.", "In a crystal of molecules, the gap in r²SCAN+rVV10 was typically 35 to 45% narrower than by G₀W₀ in our tests."], "structure": {"cell": {"a": 4.359, "b": 10.285, "c": 12.067, "alpha": 67.63, "beta": 84.34, "gamma": 90.44}, "sites": [["C", "2i", 0.0239, 0.2321, 0.2715], ["C", "2i", 0.0645, 0.7235, 0.629], ["C", "2i", 0.0686, 0.2111, 0.4837], ["C", "2i", 0.3439, 0.8306, 0.1143], ["C", "2i", 0.3517, 0.5676, 0.1109], ["H", "2i", 0.1199, 0.6959, 0.3899], ["H", "2i", 0.0936, 0.8166, 0.1232], ["H", "2i", 0.1012, 0.5581, 0.13], ["H", "2i", 0.3638, 0.0746, 0.3323], ["H", "2i", 0.415, 0.9014, 0.1559], ["H", "2i", 0.419, 0.6239, 0.0148], ["H", "2i", 0.4379, 0.8685, 0.0197], ["H", "2i", 0.4547, 0.4655, 0.1434], ["H", "2i", 0.4858, 0.5058, 0.5993], ["O", "2i", 0.3441, 0.5854, 0.56], ["O", "2i", 0.3251, 0.6057, 0.316], ["N", "2i", 0.0243, 0.2374, 0.5851], ["N", "2i", 0.0571, 0.2158, 0.0997], ["N", "2i", 0.0877, 0.7181, 0.8347], ["N", "2i", 0.2017, 0.155, 0.6645], ["N", "2i", 0.2315, 0.1374, 0.2685], ["N", "2i", 0.2589, 0.6246, 0.6524], ["N", "2i", 0.2492, 0.1286, 0.1607], ["N", "2i", 0.273, 0.112, 0.5011], ["N", "2i", 0.3497, 0.0804, 0.6127], ["S", "2i", 0.4959, 0.3344, 0.8111]], "relaxed_in": "r²SCAN+rVV10", "starting_structure": "a measured one from the Crystallography Open Database"}, "values": {"mean_charges_e": {"C": 0.49, "H": 0.27, "O": -1.04, "N": -0.44, "S": 1.22}, "charges_of_unlike_sites_e": {"C1": 1.06, "C2": 0.74, "C3": 1.06, "C4": -0.21, "C5": -0.2, "H1": 0.58, "H2": 0.09, "H3": 0.09, "H4": 0.56, "H5": 0.1, "H6": 0.1, "H7": 0.11, "H8": 0.09, "H9": 0.65, "O1": -0.75, "O2": -1.33, "N1": -0.84, "N2": -0.1, "N3": -0.68, "N4": -0.07, "N5": -0.86, "N6": -0.52, "N7": -0.09, "N8": -0.69, "N9": -0.13}, "mean_basin_volumes_Å3": {"C": 8.5, "H": 4.4, "O": 15.2, "N": 13.0, "S": 15.5}}, "ground_state": {"method": "r²SCAN+rVV10", "program": "our DFT code", "energy_above_hull_meV_per_atom": 359, "magnetic_order": "none"}, "run_times": {"this_property": ["Our DFT code, r²SCAN+rVV10 single point with Bader charges (52 atoms, 84 k-points): 30 s on 16 vCPUs (AMD EPYC)."]}}